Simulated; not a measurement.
{"formula": "KIO3", "space_group": "R3c", "property": "surface energy and band edges", "of": {"face": "(1 0 -1 1)", "terminations": ["half a plane of KO2, with O at 0.61 Å beneath it as cut", "half a plane of KO2, with I at 1.22 Å beneath it as cut"]}, "method": {"name": "r²SCAN on a slab", "program": "dft"}, "notes": ["The cut leaves half of one plane on each side, and a face that ends in a whole plane can have very different values.", "The cut breaks 18.8 K–O (2.82 to 3.44 Å) bonds per nm², for the two new faces together.", "The slab's two sides differ, so its energy and stress are their means, and any pair of numbers is in the order of the terminations.", "The slab is bare and stoichiometric. A learned potential (PET-OMat) chose its cut.", "The values leave out spin–orbit coupling.", "The remaining notes are on the crystal's structure and ground state.", "The gap in r²SCAN is typically 20 to 30% too narrow, by our tests.", "With spin–orbit coupling a gap in r²SCAN is usually too narrow, so it needn't be nearer the real one than the gap without."], "caution": "Some of these results are doubtful; see the notes after them.", "structure": {"cell": {"a": 6.295, "c": 15.536}, "sites": [["K", "6a", 0, 0, 0], ["I", "6a", 0, 0, 0.2496], ["O", "18b", 0.047, 0.4632, 0.4711]], "relaxed_in": "r²SCAN", "starting_structure": "a calculated one from the Materials Project", "slab": {"atoms": 80, "thickness_A": 20.6, "surface_cell": {"a": 6.33, "b": 10.92, "gamma": 90.3}}}, "values": {"mean_surface_energy_J_per_m2": null, "ionisation_energy_eV": null, "electron_affinity_eV": null}, "ground_state": {"method": "r²SCAN", "program": "dft", "energy_above_hull_meV_per_atom": 0, "magnetic_order": "none"}, "notes_on_the_results": {"notes": ["Those differ slightly, which adds to the error of any difference between the runs, and can by itself fail a check.", "As cut, the slab has an electric field inside, from a polar cut or from charge that passes between its sides, and it wasn't relaxed. Another termination of this face needn't have one. Such a field tilts a slab's levels, and makes its energy depend on its thickness. So its figures are unreliable, and none is given as a value."], "on_the_method": {"known_error": "None applies, since it gives no value."}}, "run_times": {"this_property": ["The learned potential PET-OMat, first guess at the structure, which DFT may not use (10 atoms): 12 s on 4 vCPUs (AMD EPYC).", "The learned potential PET-OMat, screening and relaxations of candidate slabs, 5 runs (at most 128 atoms): from 1.7 min (1 face) to 7.0 min (13 faces) on 16 vCPUs, summing to 17 min.", "r²SCAN single point, 15 runs: from 14 s (40 atoms, 16 k-points, cell with vacuum) to 17 min (100 atoms, 49 k-points, cell with vacuum) on 16 vCPUs (AMD EPYC), summing to 40 min.", "r²SCAN single point, 6 runs: from 14 s (10 atoms, 80 k-points) to 25 s (20 atoms, 40 k-points) on 4 vCPUs (AMD EPYC), summing to 1.8 min.", "r²SCAN relaxation in a fixed cell, 2 runs (6 k-points, cell with vacuum, 6 steps): 25 s (40 atoms) and 30 s (60 atoms) on 16 vCPUs (AMD EPYC).", "r²SCAN single point with band energies (60 atoms, 12 k-points, bands at 20 k-points, cell with vacuum): 86 s on 16 vCPUs (AMD EPYC).", "r²SCAN single point with band energies, 2 runs (10 atoms, bands at 1 k-point): 7 s (50 k-points) and 7 s (3×3×3 k-mesh) on 4 vCPUs (AMD EPYC).", "r²SCAN single point, 2 runs (50 atoms, cell with vacuum): 88 s (16 k-points) and 3.5 min (81 k-points) on 16 vCPUs (AMD EPYC).", "HSE06 single point (10 atoms, 3×3×3 k-mesh): 8 s on 16 vCPUs (AMD EPYC).", "Together these used 17 vCPU-hours.", "These runs were for 6 cuts of its faces together."]}}